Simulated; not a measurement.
{"formula": "K2NaPmBr6", "space_group": "P2_1/c", "property": "electric field gradients and quadrupole couplings", "method": {"name": "r²SCAN+rVV10", "program": "our DFT code", "known_error": "In our tests on 74 crystals, 83 quadrupole couplings of various elements lay typically 10% from the measured ones, and within 25% four times in five, though small ones can be far off."}, "notes": ["The gradients are for atoms at rest. Vzz is the tensor's principal value of largest size. A coupling is the size of eQVzz/h, for the isotope's tabulated quadrupole moment Q (Stone, IAEA, INDC(NDS)-0833, 2021). A site's number counts its element's sites in the structure's order.", "Any hyperfine field from the 4f moments of Pm is left out.", "The remaining notes are on the crystal's structure and ground state.", "Pm is calculated as trivalent, with its 4f electrons held in the core, so their moment and levels are left out. Its PAW file is pslibrary's, regenerated with an added f projector that was set by agreement with VASP.", "The gap in r²SCAN+rVV10 is usually too narrow, but the 4f levels that are left out, above all Pr's and Tb's, can really lie inside a wide gap, and make the real one narrower still."], "structure": {"cell": {"a": 7.445, "b": 8.078, "c": 13.063, "beta": 123.5}, "sites": [["K", "4e", 0.2125, 0.0897, 0.7475], ["Na", "2a", 0, 0, 0], ["Pm", "2d", 0.5, 0, 0.5], ["Br", "4e", 0.1284, 0.1868, 0.4436], ["Br", "4e", 0.2634, 0.6961, 0.4418], ["Br", "4e", 0.3691, 0.0323, 0.2501]], "relaxed_in": "r²SCAN+rVV10", "starting_structure": "a calculated one from the Alexandria database"}, "values": {"sites": {"K": {"Vzz_1e21_V_per_m2": -0.75, "asymmetry": 0.54, "isotope": "39K", "quadrupole_coupling_size_MHz": 1.1, "highest_NQR_line_MHz": 0.576}, "Na": {"Vzz_1e21_V_per_m2": 0.167, "asymmetry": 0.65, "isotope": "23Na", "quadrupole_coupling_size_MHz": 0.42, "highest_NQR_line_MHz": 0.224}, "Pm": {"Vzz_1e21_V_per_m2": null}, "Br1": {"Vzz_1e21_V_per_m2": 6.87, "asymmetry": 0.23, "Vzz_axis": "at 13° to its shortest bond (to Pm)", "isotope": "79Br", "quadrupole_coupling_size_MHz": 51.3, "highest_NQR_line_MHz": 25.9}, "Br2": {"Vzz_1e21_V_per_m2": 8.11, "asymmetry": 0.36, "Vzz_axis": "towards a neighbouring Pm", "isotope": "79Br", "quadrupole_coupling_size_MHz": 60.5, "highest_NQR_line_MHz": 30.9}, "Br3": {"Vzz_1e21_V_per_m2": 7.02, "asymmetry": 0.55, "Vzz_axis": "towards a neighbouring Pm", "isotope": "79Br", "quadrupole_coupling_size_MHz": 52.4, "highest_NQR_line_MHz": 27.5}}}, "ground_state": {"method": "r²SCAN+rVV10", "program": "our DFT code", "energy_above_hull_meV_per_atom": 30, "magnetic_order_without_4f_moments": "none"}, "notes_on_the_results": {"notes": ["In 10²¹ V/m², Vzz comes out as +1.48 (asymmetry 0.54) at Pm. That isn't given as a value, since the 4f electrons are frozen as a round shell, which leaves out their own gradient.", "By Löwdin's projections, Br1's p orbital along the axis of Vzz holds 1.80 electrons, and the two across it 1.90 each on average; Br2's p orbital along the axis of Vzz holds 1.80 electrons, and the two across it 1.90 each on average; Br3's p orbital along the axis of Vzz holds 1.80 electrons, and the two across it 1.90 each on average. These counts move charge from anions to cations, so they compare only between sites with like neighbours, and to about 0.03 electron. In our tests an imbalance of under 0.2 electron followed the gradient poorly."]}, "run_times": {"this_property": ["Our DFT code, r²SCAN+rVV10 single point with electric field gradients (20 atoms, 60 k-points): 21 s on 16 vCPUs (Intel Xeon).", "Our DFT code, r²SCAN+rVV10 single point (20 atoms, 60 k-points): 29 s on 16 vCPUs (Intel Xeon).", "Together these used 13 vCPU-minutes."]}}